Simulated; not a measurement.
{"formula": "GeCl4", "space_group": "P2_1/c", "property": "band gap", "method": {"name": "HSE06, without phonons or spin–orbit coupling, but for the values that name the coupling", "program": "dft", "known_error": "In our tests on crystals of molecules or rare-gas atoms, HSE06's gap was 2 to 4.6 eV narrower than our G₀W₀'s and 3.8 narrower than one measured band gap, though 0.3 above one edge of absorption."}, "notes": ["Coordinates of k are in the reciprocal axes of the conventional cell."], "structure": {"cell": {"a": 9.487, "b": 6.345, "c": 9.565, "beta": 102.28}, "sites": [["Ge", "4e", 0.2481, 0.0764, 0.3646], ["Cl", "4e", 0.0683, 0.0729, 0.1902], ["Cl", "4e", 0.1942, 0.5811, 0.0409], ["Cl", "4e", 0.3087, 0.1089, 0.9214], ["Cl", "4e", 0.4231, 0.5807, 0.8047]], "relaxed_in": "r²SCAN+rVV10", "starting_structure": "a measured one from the Crystallography Open Database"}, "values": {"band_gap_eV": 5.62, "gap_type": "indirect", "valence_top_at": "zone-boundary point k = (0.5, 0, 0)", "conduction_bottom_at": "Γ", "least_direct_gap_eV": 5.67, "least_direct_gap_at": "Γ", "band_gap_with_spin_orbit_eV": 5.62}, "ground_state": {"method": "r²SCAN+rVV10", "program": "dft", "energy_above_hull_meV_per_atom": 0, "band_gap_eV": 4.6, "magnetic_order": "none"}, "notes_on_the_results": {"notes": ["Spin–orbit coupling doesn't change the gap in r²SCAN on this structure, and so is taken not to change HSE06's.", "The remaining notes are on the crystal's structure and ground state.", "Its volume ends 5% smaller than in the measured structure from which it began. The calculation leaves out thermal and zero-point expansion."]}, "run_times": {"this_property": ["HSE06 single point with band energies (20 atoms, 12 k-points, bands at 7 k-points): 25 s on 16 vCPUs (AMD EPYC).", "r²SCAN single point (20 atoms, 18 k-points): 13 s on 4 vCPUs (AMD EPYC).", "r²SCAN single point (20 atoms, 72 k-points): 9 s on 16 vCPUs (AMD EPYC).", "r²SCAN single point with band energies, 2 runs (20 atoms, 18 k-points): 15 s (bands at 34 k-points) and 16 s (bands at 73 k-points) on 16 vCPUs (AMD EPYC).", "r²SCAN+SOC single point with band energies (20 atoms, 18 k-points, with a search for the band edges over many further k-points): 23 s on 16 vCPUs (AMD EPYC).", "Together these used 24 vCPU-minutes.", "Of these, the runs added for a study of the band edges with spin–orbit coupling (methods run: r²SCAN, r²SCAN+SOC) used 18 vCPU-minutes.", "A calculation may also rest on runs that weren't added for it."]}}